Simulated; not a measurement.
{"material": "Al0.67Sc0.33N with Y on 16.7% of the cation sites, as a (0001) film at +3% biaxial strain", "wanted": "its permittivity, stiffness and piezoelectric constants", "series": ["Wurtzites with 8 Y on cation sites, in a cell of 48 formula units, as a film at +3% strain: the host changes", "Al0.67Sc0.33N with 8 X on cation sites, in a cell of 48 formula units, as a film at +3% strain: the element X changes", "Al0.67Sc0.33N with n Y on cation sites, in a cell of 48 formula units, as a film at +3% strain: the number n changes", "Al0.67Sc0.33N with 8 Y on cation sites, in a cell of 48 formula units, as a film: the strain changes"], "method": "Plane-wave PAW DFT in our DFT code, at 0 K, in a neutral periodic cell of 48 formula units, Al24Sc16Y8N48, with a smooth cutoff centred at 570 eV (510 in HSE06). Structures were searched with the learned potential PET-MAD, and relaxed on the forces of r²SCAN+rVV10. The cations are in one fixed quasi-random arrangement. The film is a bulk cell with no surfaces, whose plane is held at this strain from the same composition's stress-free wurtzite phase (positive is tensile). Its height is free. Values in r²SCAN, PBEsol and LDA are each relaxed again in that functional, on its own lattice. Gaps are between the last filled and the first empty level on four k-points that include Γ, after a search for lower electronic states, and HSE06's are on the r²SCAN+rVV10 structures. Optical permittivities and Born charges are by perturbation theory, on k-points that our DFT code refines. The ions' harmonic response, the stiffness and the Berry phases are by finite differences on the k-point (¼, ¼, ¼).", "definitions": "Permittivities are relative and at fixed strain, stiffnesses are at fixed field, and piezoelectric constants are the proper ones. All are those of one domain, with no part from moving walls, hopping defects or a change of phase. Axis 3 is c, from a cation to the anion that it bonds along c, and the tensors are averaged about it. d33f = e33/C33 and e31f = e31 − e33·C13/C33 are a clamped film's, kt² = e33²/(e33² + ε₀·ε33·C33), and the sound speed is the longitudinal one at open circuit. Stiffnesses are the slopes of the stress in the strained state, and C13 is that of σ3. The effective polar frequency is that at which one vibration with all the Born charges' strength would give the ions' part of the permittivity. The shifts are means along axis 3, for a field or a strain along it, and linearity is tested only there. Coordinations are Hoppe's effective ones.", "known_errors": ["Mean errors of r²SCAN+rVV10 against measurements at room temperature, with marks that were set beforehand: undoped wurtzites' stiffness, 5% on 15 values (mark 10%); undoped wurtzites' piezoelectric constants, 17% on 6 values (mark 20%); undoped wurtzites' static permittivity, 8% on 5 values (mark 15%); AlScN's stiffness, 5% on 14 values (mark 10%) and 8% on 6 changes with doping (mark 50%); AlScN's piezoelectric constants e, 10% on 11 values (mark 20%) and 22% on 2 changes with doping (mark 50%); AlScN's piezoelectric constants d, 13% on 7 values (mark 30%); d33 in wurtzite alloys other than AlScN, 57% on 4 values (mark 30%), which misses; their gain in d33, 37% on 6 changes with doping (mark 50%); AlN alloys' coupling, 36% on 7 values (mark 30%) and 65% on 2 changes with doping (mark 50%), which misses; AlN alloys' sound speed, 6% on 5 values (mark 7%) and 20% on 3 changes with doping (mark 50%); AlN alloys' static permittivity, 19% on 8 values (mark 20%); wurtzites' optical permittivity, 12% on 11 values (mark 10%) and 37% on 5 changes with doping (mark 50%), which misses.", "For AlN and its alloys alone, the sizes were off by these amounts: static permittivity −35 to +15% (9 values); constants e −13 to +24% (14 values); constants d −22 to +28% (9 values); coupling −4 to +94% (7 values); stiffness −16 to +14% (19 values); optical permittivity −6 to −3% (3 values).", "Most alloys' measured values are films' or resonators', and laboratories differ by up to about half, so that error may not all be the method's. Strained films, GaN's piezoelectric constants and hosts other than AlN, GaN and ZnO weren't checked against measurements.", "Against denser k-meshes, in three alloys, the semilocal permittivities, stiffnesses and e33 moved by 0.2% at most, and the shears' e by under 2%.", "In 8 polar cells VASP, along our DFT code's patterns of shifts, differed on average by 12.6% in the ions' part of ε33, 1.2% in e33 and 0.3% in C33.", "In 12 nitride alloys, the standard deviation between two or three quasi-random arrangements was 0 to 8% in e33, 1 to 12% in d33f and 0 to 5% in ε33."], "doubts": ["Some of these results are doubtful; see the notes after them."], "phases": {"wurtzite": {"static_permittivity_33": {"r²SCAN+rVV10": 20.76, "r²SCAN": 20.0, "PBEsol": 29.4, "LDA": 34.88}, "static_permittivity_11": {"r²SCAN+rVV10": 11.32, "r²SCAN": 11.39, "PBEsol": 11.93, "LDA": 11.8}, "optical_permittivity_33": {"r²SCAN+rVV10": 5.82, "r²SCAN": 5.77, "PBEsol": 6.57, "LDA": 6.57}, "optical_permittivity_11": {"r²SCAN+rVV10": 5.49, "r²SCAN": 5.45, "PBEsol": 6.02, "LDA": 6.01}, "e33_C_per_m2": {"r²SCAN+rVV10": 3.95, "r²SCAN": 3.75, "PBEsol": 3.11, "LDA": 4.37}, "e31_C_per_m2": {"r²SCAN+rVV10": -0.74, "r²SCAN": -0.68, "PBEsol": -0.88, "LDA": -1.15}, "e15_C_per_m2": {"r²SCAN+rVV10": -0.07, "r²SCAN": -0.06, "PBEsol": -0.07, "LDA": -0.09}, "d33f_pm_per_V": {"r²SCAN+rVV10": 29.28, "r²SCAN": 27.35, "PBEsol": 26.71, "LDA": 33.1}, "e31f_C_per_m2": {"r²SCAN+rVV10": -4.32, "r²SCAN": -3.95, "PBEsol": -4.0, "LDA": -5.43}, "thickness_coupling_kt2_percent": {"r²SCAN+rVV10": 38.6, "r²SCAN": 36.6, "PBEsol": 24.2, "LDA": 31.9}, "C33_GPa": {"r²SCAN+rVV10": 135, "r²SCAN": 137, "PBEsol": 117, "LDA": 132}, "C11_GPa": {"r²SCAN+rVV10": 237, "r²SCAN": 235, "PBEsol": 231, "LDA": 241}, "C12_GPa": {"r²SCAN+rVV10": 136, "r²SCAN": 131, "PBEsol": 140, "LDA": 150}, "C13_GPa": {"r²SCAN+rVV10": 122, "r²SCAN": 119, "PBEsol": 117, "LDA": 129}, "C44_GPa": {"r²SCAN+rVV10": 117, "r²SCAN": 115, "PBEsol": 115, "LDA": 121}, "sound_speed_along_c_km_per_s": {"r²SCAN+rVV10": 7.66, "r²SCAN": 7.62, "PBEsol": 6.36, "LDA": 7.04}, "gap_eV": {"r²SCAN+rVV10": 2.31, "r²SCAN": 2.43, "PBEsol": 1.66, "LDA": 1.53, "HSE06": 3.08}, "lattice_constants_A": {"r²SCAN+rVV10": [3.506, 4.767], "r²SCAN": [3.506, 4.801], "PBEsol": [3.515, 4.685], "LDA": [3.494, 4.614]}, "what_explains_them_in_r²SCAN+rVV10": {"c_over_a": 1.36, "mean_u": 0.4342, "least_and_most_buckling_of_a_column_A": [0.07, 0.5], "volume_per_cation_site_A3": 25.38, "density_g_per_cm3": 3.749, "by_element": {"Al": {"coordination": 3.9, "bond_A": 1.942, "bader_charge_e": 2.48, "born_charge_11_33_e": [2.7, 2.86], "shift_against_N_pm_per_MV_per_cm": 0.55, "shift_against_N_pm_per_percent_of_strain": 2.19}, "Sc": {"coordination": 4.3, "bond_A": 2.14, "bader_charge_e": 1.89, "born_charge_11_33_e": [3.01, 3.46], "shift_against_N_pm_per_MV_per_cm": 0.76, "shift_against_N_pm_per_percent_of_strain": 2.16}, "Y": {"coordination": 4.5, "bond_A": 2.273, "bader_charge_e": 1.98, "born_charge_11_33_e": [3.19, 3.6], "shift_against_N_pm_per_MV_per_cm": 0.67, "shift_against_N_pm_per_percent_of_strain": 1.68}, "N": {"coordination": 3.7, "bond_A": 2.028, "bader_charge_e": -2.2, "born_charge_11_33_e": [-2.88, -3.18]}}, "mean_stress_in_the_plane_GPa": 5.6, "effective_polar_frequency_11_33_per_cm": [522, 359], "ions'_part_of_the_permittivity_33": {"linear": 14.94, "between fields of ±1 MV/cm": 15.01}, "with_the_ions_clamped": {"e33_C_per_m2": -0.22, "C33_GPa": 312}, "ions'_part_of_e33_C_per_m2": {"linear": 4.17, "between strains of ±0.5%": 4.17}}}}, "changes": {"from": "Al0.67Sc0.33N with Y on 16.7% of the cation sites, as a (0001) film at 0% biaxial strain", "the wurtzite phase's static permittivity along c": {"r²SCAN+rVV10": 4.99, "r²SCAN": 4.34, "PBEsol": 12.18, "LDA": 17.72, "methods_agree_on_the_sign": "yes"}, "the wurtzite phase's e33, in C/m²": {"r²SCAN+rVV10": 1.01, "r²SCAN": 0.93, "PBEsol": -0.09, "LDA": 0.99, "methods_agree_on_the_sign": "no"}, "the wurtzite phase's d33 with its plane clamped, in pm/V": {"r²SCAN+rVV10": 11.79, "r²SCAN": 10.79, "PBEsol": 4.88, "LDA": 10.73, "methods_agree_on_the_sign": "yes"}, "the wurtzite phase's thickness coupling kt², in %": {"r²SCAN+rVV10": 11.7, "r²SCAN": 11.4, "PBEsol": -7.2, "LDA": -1.3, "methods_agree_on_the_sign": "no"}, "the wurtzite phase's C33, in GPa": {"r²SCAN+rVV10": -33, "r²SCAN": -33, "PBEsol": -30, "LDA": -19, "methods_agree_on_the_sign": "yes"}}, "r²SCAN+rVV10_structure_of_the_wurtzite_phase": {"cell_A": [[10.519, 0.0, 0.0], [0.0, 12.146, 0.0], [0.0, 0.0, 9.535]], "fractional_positions": {"Al": "0.0016 0.0086 0.0091; 0.1665 0.2387 0.0138; 0.9895 0.1528 0.2518; 0.9943 0.0061 0.5087; 0.9968 0.1549 0.7620; 0.1594 0.9303 0.2589; 0.0039 0.5061 0.5119; 0.0011 0.6796 0.7671; 0.1574 0.9251 0.7571; 0.3469 0.1633 0.2603; 0.5055 0.4031 0.2708; 0.5159 0.2464 0.5090; 0.3413 0.4952 0.0219; 0.4964 0.7548 0.0108; 0.4995 0.9199 0.2531; 0.4920 0.7533 0.5032; 0.4928 0.9163 0.7638; 0.8408 0.2382 0.0106; 0.6669 0.1694 0.2486; 0.8315 0.2353 0.5027; 0.6754 0.1587 0.7657; 0.8365 0.9294 0.2524; 0.6652 0.4942 0.4936; 0.8430 0.9278 0.7671", "Sc": "0.1690 0.4090 0.2343; 0.0023 0.4932 0.9904; 0.1693 0.7644 0.9888; 0.1631 0.7609 0.5003; 0.3264 0.0014 0.0008; 0.4962 0.2493 0.9905; 0.3352 0.9932 0.4892; 0.3317 0.1591 0.7391; 0.4983 0.4104 0.7269; 0.3365 0.6783 0.2386; 0.3370 0.5068 0.4777; 0.3322 0.6723 0.7467; 0.6662 0.0019 0.9945; 0.8358 0.4014 0.2518; 0.8302 0.7668 0.9940; 0.6554 0.6706 0.2440", "Y": "0.1586 0.2394 0.4794; 0.1753 0.4142 0.7455; 0.0018 0.6697 0.2330; 0.6653 0.0084 0.4956; 0.8389 0.3995 0.7324; 0.6607 0.4921 0.9971; 0.8345 0.7565 0.4942; 0.6603 0.6740 0.7415", "N": "0.9999 0.0008 0.2055; 0.1673 0.2280 0.2213; 0.9749 0.1540 0.4480; 0.1555 0.4256 0.4713; 0.9988 0.0012 0.7097; 0.1491 0.2310 0.7136; 0.0024 0.1655 0.9646; 0.1823 0.4062 0.9940; 0.9991 0.4887 0.2061; 0.1750 0.7775 0.2151; 0.0083 0.6570 0.4691; 0.1492 0.9341 0.4587; 0.0030 0.5242 0.7260; 0.1554 0.7644 0.7327; 0.9996 0.6721 0.9755; 0.1508 0.9335 0.9562; 0.3347 0.0046 0.2289; 0.5008 0.2478 0.2136; 0.3624 0.1665 0.4670; 0.5116 0.4037 0.4739; 0.3296 0.9876 0.7206; 0.5198 0.2333 0.7143; 0.3216 0.1690 0.9611; 0.4772 0.4147 0.9509; 0.3525 0.4924 0.2287; 0.4976 0.7684 0.2082; 0.3360 0.6809 0.4659; 0.4974 0.9018 0.4507; 0.3431 0.5101 0.6940; 0.4876 0.7700 0.7033; 0.3424 0.6590 0.9822; 0.4920 0.9066 0.9624; 0.6619 0.0062 0.2238; 0.8348 0.2287 0.2072; 0.6701 0.1890 0.4461; 0.8420 0.4125 0.4804; 0.6649 0.9959 0.7402; 0.8348 0.2133 0.7014; 0.6801 0.1721 0.9632; 0.8422 0.3927 0.9750; 0.6583 0.4868 0.2370; 0.8205 0.7713 0.2243; 0.6447 0.6575 0.4746; 0.8495 0.9317 0.4509; 0.6642 0.4939 0.7119; 0.8494 0.7693 0.7406; 0.6541 0.6790 0.9846; 0.8471 0.9366 0.9658"}}, "notes_on_the_results": {"doubts": ["The methods disagree widely on the wurtzite phase's static permittivity along c: from 20.0 to 34.88."]}, "run_times": ["one phase's search with PET-MAD, and its r²SCAN+rVV10 relaxations in our DFT code, 2 runs (96 atoms): 206 to 239 s each on 8 vCPUs (AMD EPYC).", "one phase's r²SCAN+rVV10 relaxations in our DFT code as a clamped film, with starts and steps from PET-MAD (96 atoms): 236 s on 8 vCPUs (Intel Xeon).", "r²SCAN+rVV10 relaxations and responses to fields and strains, for 1 phase, in our DFT code (96 atoms): 909 s on 16 vCPUs (AMD EPYC).", "the phases relaxed again in r²SCAN, in our DFT code, with steps from PET-MAD (96 atoms): 119 s on 8 vCPUs (Intel Xeon).", "r²SCAN relaxations and responses to fields and strains, for 1 phase, in our DFT code (96 atoms): 1,477 s on 16 vCPUs (Intel Xeon).", "the phases relaxed again in PBEsol, in our DFT code, with steps from PET-MAD (96 atoms): 247 s on 8 vCPUs (Intel Xeon).", "PBEsol relaxations and responses to fields and strains, for 1 phase, in our DFT code (96 atoms): 1,883 s on 16 vCPUs (Intel Xeon).", "the phases relaxed again in LDA, in our DFT code, with steps from PET-MAD (96 atoms): 107 s on 8 vCPUs (Intel Xeon).", "LDA relaxations and responses to fields and strains, for 1 phase, in our DFT code (96 atoms): 819 s on 16 vCPUs (AMD EPYC).", "HSE06 single points in our DFT code, with a search for lower electronic states (96 atoms): 178 s on 16 vCPUs (Intel Xeon)."]}